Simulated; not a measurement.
{"formula": "As2Te3", "space_group": "C2/m", "property": "point defect", "of": {"defect": "Hf on As's site", "site": ["As", "4i", 0.295, 0, 0.8586]}, "method": {"name": "DD-RSH-CAM supercell at one k-point, with the atoms relaxed from where r²SCAN+rVV10 left them after a search in PBEsol, and corrected for its size, with r²SCAN+rVV10's changes of energy in a larger supercell of 100 atoms", "program": "VASP 6.6.1, with our DFT code for the band gap and the permittivities, and pydefect 0.10.1 for the correction", "known_error": "Seventeen donors' levels were 0.19 eV from measured ones on average, but the six deeper than 0.1 eV were 0.4 off and the worst 1.7; those tests had no larger supercell and no relaxation in the hybrid. This method failed a later check on impurities in Ge, which was that check's only host with a gap under 1 eV. It missed 3 of 7 measured levels, and we allowed at most a fifth. With each missed one put at a band edge, it was off by 30% of the gap on average, and a guess of mid-gap by 38%. That leaves out 23 more, which it hadn't settled or hadn't been run for."}, "notes": ["A shallow level's depth isn't the hybrid's own, since the model takes its mass and permittivity from the study in r²SCAN.", "Spin–orbit coupling is left out, though it is strong in the 5d shell of Hf, so any level or spin that involves that shell is less sure.", "The remaining notes are on the crystal's structure and ground state.", "Without spin–orbit coupling, a narrow gap in r²SCAN+rVV10 of a compound of Sb, Te, Hg or Tl can be too wide as well as too narrow.", "With spin–orbit coupling a gap in r²SCAN+rVV10 is usually too narrow, so it needn't be nearer the real one than the gap without."], "caution": "Some of these results are doubtful; see the notes after them.", "values": {"host_band_gap_eV": 0.63, "stable_charges": [1, 0], "transition_levels": [{"charges": "+1/0", "above_valence_band_eV": 0.63, "below_conduction_band_eV": 0.0, "kind": "shallow donor"}]}, "structure": {"cell": {"a": 14.624, "b": 4.022, "c": 9.994, "beta": 94.77}, "sites": [["As", "4i", 0.1179, 0, 0.4386], ["As", "4i", 0.295, 0, 0.8586], ["Te", "4i", 0.1284, 0, 0.9681], ["Te", "4i", 0.2787, 0, 0.336], ["Te", "4i", 0.465, 0, 0.712]], "relaxed_in": "r²SCAN+rVV10", "starting_structure": "a measured one from the Crystallography Open Database"}, "ground_state": {"method": "r²SCAN+rVV10", "program": "our DFT code", "energy_above_hull_meV_per_atom": 0, "magnetic_order": "none"}, "notes_on_the_results": {"notes": ["Charges from +1 to −1 were calculated, in a supercell of 50 atoms whose images lie 10.0 Å apart. There, at one mean-value k-point, away from Γ, VASP relaxed 37 defect structures with PBEsol, and then, with r²SCAN+rVV10, the best at each charge that the defect held. A relaxation stops, often at its first step in the second functional, once it is predicted to gain under 4 meV more in the first or 8 meV in the second, and that gain is counted. One that runs out of steps may have up to 50 meV left. The size correction (after Kumagai and Oba) uses a static permittivity of 21 to 137 by axis. Each of two sites of As had its own search through the charges. The numbers here are for the site As2, on which the defect costs least in r²SCAN+rVV10, to within 0.05 eV, at a charge of −1.", "VASP then relaxed the perfect cell and three of the defect's structures in DD-RSH-CAM, on the same lattice but without dispersion forces. The perfect cell's atoms moved by up to 0.04 Å, which gained 0.07 eV, and the defect's structures were given the same moves beforehand. The valence-band top is the perfect cell's highest level, moved by r²SCAN's step from its k-point to the true top, and the gap of 0.6 eV is DD-RSH-CAM's by our DFT code. These values leave out spin–orbit coupling, which narrows the ground state's gap by 0.14 eV. DD-RSH-CAM's share of exact exchange falls from 100% at short range to 3% at long range, which is the inverse of the crystal's electronic permittivity, and is half way between at 0.4 Å.", "With r²SCAN+rVV10, VASP also relaxed the states that are stable or nearly so in a larger supercell, of 100 atoms whose images lie 14.6 Å apart, and corrected them likewise. That changed their energies by +0.31 eV at +1 and +0.60 eV at −1. DD-RSH-CAM wasn't run in that cell, and its energies at those charges are given the same changes.", "As the Fermi level rises through the gap, the defect's charge goes from +1 to 0. (+1/0) is shallow: no deeper state of its electron was found, and a hydrogen-like model with a calculated band mass of 0.18 free-electron masses binds it by under 0.01 eV. No negative state was found to be stable in the gap (though the crossing (+1/−1) lies only 0.09 eV inside the conduction band).", "Counting from the valence-band top, the study from r²SCAN+rVV10's energies, in HSE06's gap of 0.8 eV, has (+1/0) shallow, under 0.01 eV from the conduction-band bottom by a hydrogen-like model.", "At a charge of +1, it has 6 Te at 2.78 to 2.92 Å, where As had 6 Te at 2.74 to 2.96 Å.", "At a charge of −1 it can rearrange, but the best such structure that was found misses being stable by 0.19 eV where it comes nearest: it has 1 As at 2.83 Å and 6 Te at 2.83 to 2.99 Å, where As had 6 Te at 2.74 to 2.96 Å, and lies 0.6 Å off the site.", "In DD-RSH-CAM some of the charge is in a band at a charge of 0, so that state is left out.", "The defect's own relaxation in DD-RSH-CAM gained 0.03 eV at +1 and 0.04 eV at −1.", "At a charge of −1 at least one starting structure didn't settle, or rearranged the whole cell, and is left out. Where Hf has a partly filled d or f shell, its levels are less sure, since its starting structures and spins come from semilocal functionals, and a hybrid too can misplace such a shell.", "The levels on the other site are only for information, and are from r²SCAN+rVV10's energies in the first supercell, counted from HSE06's valence-band top. On As1 it costs 0.67 eV more in mid-gap, and has (+1/0) at 0.73 eV.", "These further numbers aren't settled. A state at a charge of 0 isn't counted, since some of the charge is in a band. If it is counted, then by DD-RSH-CAM's own states, at +1, 0 and −1, (+1/0) lies 0.27 eV below the conduction-band bottom. The energy of so spread an electron depends on the cell. At its one k-point, the perfect crystal's lowest empty level lies 0.12 eV above the conduction-band bottom, and the electron gains up to 0.06 eV by exchange with itself.", "At a charge of −1 the larger supercell changed the energy by far more than is usual, so the two cells may have relaxed to different structures, and the energies and levels there are less sure. Only the nearest neighbours are listed, so longer bonds may be left out. An element's sites are numbered in the order in which the structure lists them.", "The functionals r²SCAN+rVV10, HSE06 and DD-RSH-CAM agree that this defect can turn positive (a donor level), and that it is stable at a charge of +1 and 0. A level counts here however deep it is, and needn't dope the crystal. The one level that can be compared is (+1/0): r²SCAN+rVV10, HSE06 and DD-RSH-CAM make it shallow by the same hydrogen-like model, and differ by under 1% of the gap. These results aren't independent: each hybrid starts from r²SCAN+rVV10's structures and spins and tries no other charge, and r²SCAN+rVV10 takes HSE06's band edges."]}, "run_times": {"this_property": ["Our DFT code, r²SCAN DFPT permittivity and Born charges with their ground state (10 atoms, 120 k-points, 1,120-point k-mesh for the density and further k-points of its own for the field's response): 10 s on one H100 GPU.", "Our DFT code, RPA@r²SCAN dielectric matrix at one q-point with its ground state (10 atoms, 3 k-points, 1,222 empty bands, 150 eV screening cutoff): 33 s on 16 vCPUs (AMD EPYC).", "Our DFT code, DD-RSH-CAM single point (10 atoms, 60 k-points): 5.1 min on 16 vCPUs (AMD EPYC).", "Our DFT code, DD-RSH-CAM's screened stand-in single point with band energies (10 atoms, 60 k-points, bands at 12 k-points): 3.2 min on 16 vCPUs (AMD EPYC).", "Our DFT code, r²SCAN single point, 2 runs (10 atoms): 6 s (40 k-points) and 16 s (120 k-points) on 4 vCPUs.", "Our DFT code, r²SCAN single point with band energies, 2 runs (10 atoms, 96 k-points): 3 s (bands at 26 k-points) and 3 s (bands at 141 k-points) on one H100 GPU.", "Our DFT code, r²SCAN single point with band energies, 2 runs (10 atoms, 96 k-points): 7 s (bands at 86 k-points) and 7 s (bands at 70 k-points) on 16 vCPUs (AMD EPYC).", "Our DFT code, r²SCAN single point with band energies (10 atoms, 81 k-points, bands at 4 k-points): 10 s on 4 vCPUs (Intel Xeon 6975P-C).", "Our DFT code, HSE06 single point with band energies (10 atoms, 60 k-points, bands at 12 k-points): 4.5 min on 16 vCPUs (AMD EPYC).", "Our DFT code, r²SCAN DFPT Γ-point phonons, permittivity and Born charges with their ground state (10 atoms, 120 k-points, 1,120-point k-mesh for the density and further k-points of its own for the field's response): 12 s on one H100 GPU.", "pydefect, finite-size charge corrections, 42 runs: 2 to 4 s each on 4 vCPUs, summing to 1.7 min.", "Its runs, timed or not, include those on the perfect crystal, and the semilocal search for the defect's structures."]}}